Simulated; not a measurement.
{"formula": "K3AuGe4", "space_group": "Pmmn", "property": "band gap under pressure", "method": {"name": "r²SCAN, from cells of slightly less and more volume with the shape and atoms relaxed, at 0 K", "program": "dft", "known_error": "In our tests of r²SCAN on nine mostly stiff crystals without moments, the gap's dE/d ln V was on average 1.0 eV from the measured one and its dE/dP 7 meV per GPa, though a soft crystal's error per GPa can be many times that."}, "notes": ["The slopes leave out spin–orbit coupling, which can change them.", "The remaining notes are on the crystal's structure and ground state.", "In an intermetallic compound, boride, carbide or silicide of a transition metal, the gap in r²SCAN can be too wide as well as too narrow."], "caution": "Some of these results are doubtful; see the notes after them.", "values": {"gap_slope_with_pressure_meV_per_GPa": -52.4, "gap_slope_with_log_volume_eV": 1.06, "least_direct_gap_slope_with_log_volume_eV": 0.61, "hydrostatic_bulk_modulus_GPa": 20.1}, "structure": {"origin_choice": 2, "cell": {"a": 6.688, "b": 11.918, "c": 6.104}, "sites": [["K", "2a", 0.25, 0.25, 0.0761], ["K", "4e", 0.25, 0.0139, 0.6678], ["Au", "2b", 0.25, 0.75, 0.812], ["Ge", "4e", 0.25, 0.6346, 0.1744], ["Ge", "4f", 0.5462, 0.25, 0.5557]], "relaxed_in": "r²SCAN", "starting_structure": "a measured one from the Crystallography Open Database"}, "ground_state": {"method": "r²SCAN", "program": "dft", "energy_above_hull_meV_per_atom": 0, "band_gap_eV": 0.97, "band_gap_with_spin_orbit_eV": 0.89, "magnetic_order": "none"}, "notes_on_the_results": {"notes": ["With 2% less and more volume (steps of 0.02 in ln V), and the shape and atoms relaxed, the pressure changes by +0.42 and −0.38 GPa, which is a bulk modulus of 20.1 GPa. Each 1% of volume changes a by 0.36%, b by 0.50% and c by 0.14%.", "The r²SCAN gap changes by −21 meV when squeezed and by +21 meV when stretched, so dE/d ln V is 1.06 eV and dE/dP is −52.4 meV per GPa.", "The least direct gap changes by −15 meV when squeezed and by +9 meV when stretched, so its dE/d ln V is 0.61 eV and its dE/dP is −30.1 meV per GPa. The two sides differ, so that slope is rough.", "A slope of under 1 eV in the volume is within the method's error, so even its sign is unsure."]}, "run_times": {"this_property": ["r²SCAN relaxation in a fixed cell, 6 runs (16 atoms, 72 k-points): from 16 s (3 steps) to 26 s (4 steps) on 16 vCPUs (AMD EPYC), summing to 2.1 min.", "r²SCAN single point with band energies, 3 runs (16 atoms, 24 k-points, bands at 30 k-points): 10 to 13 s each on 16 vCPUs (AMD EPYC), summing to 34 s.", "Together these used 42 vCPU-minutes."]}}